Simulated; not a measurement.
{"material": "amorphous Si₃₀Sn₂₇Ga₂₃In₂₀ oxide", "nominal_atomic_percent": {"Ga": 8.26, "In": 7.18, "O": 64.09, "Si": 10.77, "Sn": 9.69}, "how_its_cells_were_made": "The learned potential PET-MAD-S 1.6 cooled 6 melts of about 103 atoms (starting temperature 3600 to 4100 K) at 79 to 91 K/ps, with its pressure corrected to DFT's, to 45% of their starting temperature, and then to 300 K in a few ps. VASP, in r²SCAN+rVV10 without spin, then relaxed each glass's atoms and volume at 0 K. Springs kept the hot anions from pairing. So fast a quench leaves more disorder than a real glass has, and the composition may really crystallise or unmix.", "cell": "Number 4 of 6. One cell's values scatter about the glass's.", "atoms_in_the_cell": {"Ga": 8, "In": 8, "O": 66, "Si": 11, "Sn": 10}, "structure": {"method": "A learned potential's quench, last relaxed in r²SCAN+rVV10 by our DFT code.", "cubic_cell_side_angstrom": 10.971, "positions_angstrom": {"Ga": [[0.52, 6.71, 6.69], [1.92, 10.97, 9.27], [3.74, 3.31, 0.92], [4.55, 1.26, 9.69], [6.4, 3.74, 9.92], [10.38, 0.63, 7.62], [2.41, 0.71, 6.07], [0.09, 5.07, 4.55]], "In": [[6.7, 9.9, 9.71], [8.67, 2.25, 4.95], [0.21, 9.78, 0.57], [3.31, 6.63, 2.74], [4.58, 6.24, 8.69], [3.04, 4.34, 5.39], [3.83, 8.73, 10.75], [5.35, 1.65, 4.9]], "O": [[4.54, 7.63, 1.35], [3.47, 0.86, 4.4], [10.3, 5.22, 1.99], [7.61, 4.42, 5.61], [0.93, 4.93, 6.26], [10.94, 6.24, 8.4], [10.14, 1.01, 5.77], [10.33, 2.83, 0.98], [0.6, 9.75, 2.55], [3.6, 10.64, 1.69], [8.58, 5.05, 7.97], [2.1, 9.69, 10.57], [8.64, 9.7, 10.27], [5.46, 8.26, 9.59], [7.12, 1.47, 6.22], [6.98, 2.54, 3.76], [4.77, 2.99, 10.28], [6.76, 3.32, 8.01], [4.03, 10.57, 8.87], [5.44, 0.17, 0.11], [9.93, 6.49, 5.72], [1.47, 4.45, 9.9], [2.19, 2.58, 6.29], [1.83, 7.86, 6.9], [1.4, 10.36, 5.04], [6.08, 9.79, 7.24], [8.37, 7.04, 3.65], [1.33, 6.81, 1.15], [5.9, 5.48, 10.22], [5.6, 6.12, 3.26], [3.31, 4.82, 7.6], [0.75, 1.15, 3.23], [8.68, 0.39, 3.58], [5.12, 7.86, 5.77], [6.03, 5.77, 7.36], [0.52, 6.7, 3.68], [0.17, 2.62, 8.54], [3.08, 8.67, 3.6], [2.65, 1.69, 9.67], [9.94, 7.85, 1.71], [6.08, 0.19, 2.74], [9.97, 9.79, 7.95], [2.92, 7.04, 9.69], [9.72, 5.59, 10.4], [1.66, 4.26, 3.66], [3.51, 9.92, 6.41], [4.52, 1.15, 6.86], [4.67, 2.11, 1.91], [7.81, 9.28, 2.31], [6.34, 0.93, 8.86], [1.96, 2.79, 1.13], [8.83, 1.44, 8.21], [10.06, 3.57, 4.04], [7.22, 4.56, 1.9], [8.72, 7.55, 8.76], [9.72, 9.01, 4.78], [7.58, 7.03, 1.01], [4.0, 5.02, 1.42], [3.07, 6.28, 4.75], [7.97, 3.21, 10.52], [1.29, 0.26, 7.59], [6.72, 9.84, 4.74], [10.85, 8.29, 10.07], [7.73, 7.88, 6.1], [0.27, 0.52, 10.33], [4.86, 3.67, 4.82]], "Si": [[9.56, 8.89, 9.2], [6.4, 8.78, 5.94], [7.2, 4.74, 7.16], [7.37, 10.4, 3.36], [8.97, 7.65, 5.07], [4.63, 10.59, 7.35], [0.03, 6.67, 2.16], [9.36, 6.08, 8.89], [8.36, 7.78, 2.17], [4.96, 0.56, 1.64], [7.33, 1.71, 7.81]], "Sn": [[1.67, 3.71, 7.88], [1.09, 6.45, 10.13], [0.56, 2.99, 2.64], [0.77, 2.47, 10.47], [2.39, 10.56, 3.25], [3.16, 8.14, 5.5], [5.83, 6.07, 1.2], [10.55, 10.7, 4.24], [8.91, 4.33, 0.83], [6.45, 4.46, 3.88]]}}, "density": {"method": "The volume that VASP's r²SCAN+rVV10 gave after the learned potential's quench.", "known_error": "It was 4% from the measured density (root mean square) in 45 oxide glasses and dense films.", "g_per_cm3": 5.07}, "thermal_conductivity": {"method": "Calculated by the harmonic theory of Allen and Feldman, in r²SCAN+rVV10 without spin, by our plane-wave PAW DFT code. That relaxed the cell's atoms again at its volume, to 0.003 eV/Å, and found its force constants by perturbation theory, at 500 eV and Γ. They were interpolated to 4×4×4 wavevectors, with the long-ranged forces of the Born charges. A mode's diffusivity sums its couplings to the others by the heat flux, and we gave that sum's delta function a Gaussian's standard deviation of 1.2 meV, which is four spacings of the lower half of the modes. The modes have Bose–Einstein statistics, and the structure is frozen at every temperature. Anharmonicity, the long free paths of sound waves, any electrons' heat and a film's interfaces are left out.", "known_error": "It usually reads low, and it failed its check on films. For about 55 bulk oxide glasses at room temperature, it gave a median 0.8 of the measured value, and 0.65 to 1.1 for eight in ten. About a quarter of those were measured as diffusivities, which we multiplied by our own heat capacities. For 19 oxide and nitride films the median was 0.8 too, but that range was 0.5 to 1.6, and it predicted the changes between one laboratory's films no better than assuming none. In–Zn and In–Ga–Zn oxides read 0.45 to 0.75, and no oxide of Hf or Zr could be checked. Other temperatures are nearly unchecked, and the cold values can be much lower still, as Si₃N₄'s was at 100 K.", "at_300_k_w_per_m_k": 0.687, "along_x_y_and_z_at_300_k_w_per_m_k": [0.724, 0.655, 0.682], "by_temperature_w_per_m_k": {"100 K": 0.388, "150 K": 0.51, "200 K": 0.591, "250 K": 0.647, "300 K": 0.687, "400 K": 0.737, "500 K": 0.766, "600 K": 0.783}}, "dielectric_response": {"method": "Perturbation theory in r²SCAN+rVV10 by our DFT code, on a shifted 2×2×2 mesh, with the ions' part from the harmonic modes at Γ. One soft mode can dominate that part in a cell.", "known_error": "These weren't themselves checked against measurements. In 356 oxide cells both constants were a median 2% above those of a method in VASP, whose static constant erred by about 25% against measured oxides. That one was 1.6 to 1.8 times too high for five of nine films with much La or Zr, and only 0.4 to 0.6 of the four highest measured constants, those of Nb₂O₅, SrTa₂O₆, LaLuO₃ and a bismuth borate.", "electronic_dielectric_constant": 3.48, "static_dielectric_constant": 11.1, "mean_born_charges_e": {"Ga": 2.97, "In": 3.29, "O": -1.91, "Si": 3.37, "Sn": 3.87}}, "run_times": ["r²SCAN+rVV10 relaxation, perturbation theory with a field and Allen–Feldman sums in our DFT code (103 atoms): 600 s on 16 vCPUs (AMD EPYC)."]}